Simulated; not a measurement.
{"formula": "NaFeN", "space_group": "P2_1/c", "property": "magnetic ordering temperature, exchange couplings and magnons", "method": {"name": "r²SCAN linear response, with a classical Monte Carlo", "program": "The DFT code and UppASD 6.0.2"}, "notes": ["The spins are turned slightly, with all the electrons free to relax, and the energy is mapped on E = −Σ J e·e over pairs of unit vectors, so a positive J favours parallel spins.", "The magnons are from linear spin-wave theory without anisotropy.", "The Curie–Weiss temperature is much rougher than an ordering temperature, and can have the wrong sign where couplings compete.", "A coupling's neighbours are the number of such pairs that an atom of its first site has, on average.", "With the same couplings, quantum spins S would have mean-field and Curie–Weiss temperatures (S + 1)/S times as large as these classical ones.", "The remaining notes are on the crystal's structure and ground state.", "r²SCAN can choose the wrong magnetic order, or give one to a crystal that really has none."], "caution": "The crystal's structure or ground state is in some doubt; see the notes after the results.", "values": {"neel_temperature_K": 314, "mean_field_temperature_K": 1420, "curie_weiss_temperature_K": -1980, "model_keeps_the_order": true, "magnon_bandwidth_meV": 239, "fastest_magnon_speed_km_per_s": 50, "slowest_magnon_speed_km_per_s": 9.2, "mean_spins_with_what_they_induce_μB": {"Fe": 3.12}, "chief_couplings": [{"pair": "Fe–Fe", "distance_Å": 2.42, "neighbours": 1, "spins": "opposed", "J_meV": -263.0}, {"pair": "Fe–Fe", "distance_Å": 3.02, "neighbours": 2, "spins": "parallel", "J_meV": -47.2}, {"pair": "Fe–Fe", "distance_Å": 3.55, "neighbours": 2, "spins": "opposed", "J_meV": -92.1}, {"pair": "Fe–Fe", "distance_Å": 4.49, "neighbours": 1, "spins": "opposed", "J_meV": -7.1}, {"pair": "Fe–Fe", "distance_Å": 4.69, "neighbours": 1, "spins": "opposed", "J_meV": -8.1}, {"pair": "Fe–Fe", "distance_Å": 4.99, "neighbours": 2, "spins": "opposed", "J_meV": 6.1}, {"pair": "Fe–Fe", "distance_Å": 5.88, "neighbours": 2, "spins": "parallel", "J_meV": 11.2}]}, "structure": {"cell": {"a": 6.025, "b": 5.274, "c": 6.456, "beta": 124.51}, "sites": [["Na", "4e", 0.1451, 0.0801, 0.2724], ["Fe", "4e", 0.4232, 0.6108, 0.3063], ["N", "4e", 0.3387, 0.6779, 0.5388]], "relaxed_in": "r²SCAN", "starting_structure": "a calculated one from the Alexandria database"}, "ground_state": {"method": "r²SCAN", "program": "dft", "energy_above_hull_meV_per_atom": 0, "magnetic_order": "antiferromagnetic"}, "notes_on_the_results": {"notes": ["In this calculation it is an insulator.", "All of one atom's couplings add up to: Fe +368 meV. In such a sum each counts as positive where it favours this order. The model fades them out between 7 and 14 Å, and each sum is of the faded ones, though the chief couplings are given whole. In the model, parallel spins lie 439 meV per spin above this order, with the structure held.", "In the model this order is stable against every small turn, so no spiral, canting or other order lies lower.", "The response is on a k-mesh of 126 points, with a smearing of 0.05 eV.", "For Cr, Mn, Fe and Ni, r²SCAN's couplings are usually too strong (judging by Alaei et al., arXiv:2504.15764). Classical spins order too low, which partly hides that in the temperature.", "The remaining notes are on the crystal's structure and ground state.", "The crystal's relaxation moved far from the starting structure.", "Without a U, the gap in r²SCAN of a compound with moments on an open d shell can be several times too narrow."]}, "run_times": {"this_property": ["r²SCAN single point (12 atoms, 96 k-points, spin-polarised, light settings): 23 s on 4 vCPUs (Intel Xeon).", "r²SCAN single point with exchange couplings (12 atoms, 126 k-points, spin-polarised): 6.1 min on 16 vCPUs (Intel Xeon).", "UppASD, classical Heisenberg Monte Carlo temperature scan with the model's ground state and spin waves (4 spins and 528 couplings per cell, supercells of some thousands of spins): 2.4 min on 2 vCPUs (AMD EPYC).", "Together these used 1.7 vCPU-hours."]}}